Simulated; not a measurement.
{"formula": "Au3GeSb", "space_group": "C2/m", "property": "Mössbauer parameters", "of": {"nucleus": "197Au"}, "method": {"name": "r²SCAN", "program": "dft", "known_error": "Those of linear gold(I) were 11 to 38% too small, and those of square-planar gold(III) up to 1.9 mm/s off, most of all where the measured one is near zero."}, "notes": ["Spin–orbit coupling is left out, which can move the gradients at and beside Au and Sb. In our tests it moved some heavy elements' by next to nothing, and Bi's in Bi₂Se₃ by over half.", "Where the asymmetry is near 1, the signs and Vzz's axis say little.", "The line was fitted to shifts from −1.47 to +2.45 mm/s, so one outside that range may be further off."], "structure": {"cell": {"a": 13.22, "b": 4.457, "c": 7.631, "beta": 105.92}, "sites": [["Au", "4i", 0.0885, 0, 0.1491], ["Au", "4i", 0.1866, 0, 0.5234], ["Au", "4i", 0.3849, 0, 0.0632], ["Ge", "4i", 0.1931, 0, 0.8576], ["Sb", "4i", 0.4322, 0, 0.6294]], "relaxed_in": "r²SCAN", "starting_structure": "a calculated one from the Alexandria database"}, "values": {"sites": {"Au1": {"isomer_shift_mm_per_s": null, "quadrupole_splitting_mm_per_s": -1.56, "Vzz_1e21_V_per_m2": -12.8, "asymmetry": 0.97, "Vzz_axis": "towards a neighbouring Au"}, "Au2": {"isomer_shift_mm_per_s": null, "quadrupole_splitting_mm_per_s": 1.36, "Vzz_1e21_V_per_m2": 11.2, "asymmetry": 0.98}, "Au3": {"isomer_shift_mm_per_s": null, "quadrupole_splitting_mm_per_s": 1.42, "Vzz_1e21_V_per_m2": 12.6, "asymmetry": 0.64, "Vzz_axis": "at 62° to its shortest bond (to Ge)"}}}, "ground_state": {"method": "r²SCAN", "program": "dft", "energy_above_hull_meV_per_atom": 87, "magnetic_order": "none"}, "notes_on_the_results": {"notes": ["The parameters are for atoms at rest. Velocities are for the γ ray of 77.3 keV. The splitting has the sign of eQVzz, for the ground level's tabulated quadrupole moment Q of +547 mb (Stone, IAEA, INDC(NDS)-0833, 2021). A site's number counts its element's sites in the structure's order.", "At Au1 the isomer shift comes out as +1.37 mm/s.", "At Au2 the isomer shift comes out as +1.70 mm/s.", "At Au2 the asymmetry is so near 1 that the quadrupole splitting and Vzz have no sign.", "At Au3 the isomer shift comes out as +3.06 mm/s.", "By Löwdin's projections in the DFT code, Au1's d orbitals hold 9.72 electrons, and dxy + dx²−y² − (dxz + dyz)/2 − dz² is +0.03, with z along the axis of Vzz; Au2's d orbitals hold 9.68 electrons, and dxy + dx²−y² − (dxz + dyz)/2 − dz² is −0.04, with z along the axis of Vzz; Au3's d orbitals hold 9.60 electrons, and dxy + dx²−y² − (dxz + dyz)/2 − dz² is −0.09, with z along the axis of Vzz. These counts move charge from anions to cations, so they compare only between sites with like neighbours, and to about 0.03 electron. A positive imbalance makes Vzz more positive, but uneven p orbitals, which aren't counted, often outweigh it.", "The isomer shift is against a source in Pt, from the density at the nucleus by a straight line that is fitted to the measured shifts of 12 sites. It misses those by nearly a fifth of their range, so the shift isn't given as a value.", "The remaining notes are on the crystal's structure and ground state.", "The crystal's relaxation began in space group P-1 with 10 atoms in the primitive cell, and ended within 0.03 Å of the higher symmetry of space group C2/m."]}, "run_times": {"this_property": ["r²SCAN single point with electric field gradients (10 atoms, 1,944 k-points): 2.9 min on 16 vCPUs (Intel Xeon).", "r²SCAN single point with electric field gradients on a coarser k-mesh as a check (10 atoms, 882 k-points): 2.5 min on 16 vCPUs (Intel Xeon).", "r²SCAN single point (10 atoms, 462 k-points): 31 s on 16 vCPUs (AMD EPYC).", "Together these used 94 vCPU-minutes."]}}